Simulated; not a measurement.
{"formula": "C12H8MnN6O5", "space_group": "P-1", "property": "altermagnetism and spin splitting", "method": {"name": "r²SCAN+rVV10", "program": "dft", "known_error": "Its classing of a given order agreed with a second analysis for all 137 antiferromagnets in our tests, so it is as sure as the calculated order and structure."}, "notes": ["The remaining notes are on the crystal's structure and ground state.", "Without a U, the gap in r²SCAN+rVV10 of a compound with moments on an open d shell can be several times too narrow.", "r²SCAN+rVV10 can choose the wrong magnetic order, or give one to a crystal that really has none."], "structure": {"cell": {"a": 8.728, "b": 9.268, "c": 9.59, "alpha": 108.76, "beta": 109.89, "gamma": 105.22}, "sites": [["Mn", "2i", 0.1215, 0.2981, 0.4875], ["C", "2i", 0.0669, 0.6093, 0.1694], ["C", "2i", 0.1167, 0.4831, 0.9341], ["C", "2i", 0.1306, 0.7067, 0.3525], ["C", "2i", 0.1437, 0.2628, 0.1578], ["C", "2i", 0.182, 0.5913, 0.0999], ["C", "2i", 0.2367, 0.671, 0.7198], ["C", "2i", 0.3205, 0.9466, 0.9438], ["C", "2i", 0.3775, 0.254, 0.3127], ["C", "2i", 0.3789, 0.8414, 0.8574], ["C", "2i", 0.3798, 0.1163, 0.6385], ["C", "2i", 0.4352, 0.1002, 0.0819], ["C", "2i", 0.4901, 0.6193, 0.2465], ["O", "2i", 0.0023, 0.9835, 0.6838], ["O", "2i", 0.0218, 0.7627, 0.3886], ["O", "2i", 0.0766, 0.6534, 0.6683], ["O", "2i", 0.2745, 0.7239, 0.4536], ["O", "2i", 0.286, 0.5554, 0.6765], ["N", "2i", 0.1973, 0.1902, 0.0532], ["N", "2i", 0.2492, 0.3035, 0.3187], ["N", "2i", 0.3492, 0.1871, 0.1547], ["N", "2i", 0.3493, 0.2556, 0.6492], ["N", "2i", 0.3705, 0.6815, 0.1991], ["N", "2i", 0.4516, 0.8516, 0.2725], ["H", "2i", -0.0053, 0.0712, 0.6488], ["H", "2i", 0.0274, 0.2892, 0.1194], ["H", "2i", 0.0673, 0.0456, 0.8047], ["H", "2i", 0.208, 0.4719, 0.8821], ["H", "2i", 0.1785, 0.9034, 0.9035], ["H", "2i", 0.276, -0.0096, 0.568], ["H", "2i", 0.4588, 0.4879, 0.2061], ["H", "2i", 0.4895, 0.2633, 0.4147]], "relaxed_in": "r²SCAN+rVV10", "starting_structure": "a measured one from the Crystallography Open Database"}, "values": {"is_altermagnet": false, "largest_spin_moment_within_a_sphere_μB": 4.15}, "ground_state": {"method": "r²SCAN+rVV10", "program": "dft", "energy_above_hull_meV_per_atom": 229, "magnetic_order": "antiferromagnetic"}, "notes_on_the_results": {"notes": ["In the calculated order, spins are opposed in all of the Mn–Mn pairs at 4.74 Å and in all at 5.49 Å. The real crystal's pattern can be another.", "It isn't an altermagnet, since an inversion takes one spin's atoms to the other's, which makes the two spins' bands the same at every k-point. None of the orders that were searched is one."]}}